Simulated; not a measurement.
{"formula": "NaN3", "space_group": "R-3m", "property": "lattice thermal conductivity", "of": {"temperature_K": 300}, "method": {"name": "harmonic phonons by finite displacements in r²SCAN", "program": "Our DFT code for the forces and phonopy 4.13 for the interpolation, with our own scripts for the force constants and sums", "known_error": "In our tests of r²SCAN, 11 of 136 crystals with a measured structure had an imaginary mode, and in 7 crystals whose lowest mode was at 20i to 73i cm⁻¹, VASP's lay within 9 cm⁻¹ of it."}, "notes": ["Wavevectors q are in the reciprocal axes of the conventional cell.", "The remaining notes are on the crystal's structure and ground state.", "r²SCAN makes azides too stable beside N₂. So an azide can seem stable though the real one would release energy by giving off N₂.", "The gap in r²SCAN is typically 20 to 30% too narrow, by our tests."], "caution": "Some of these results are doubtful; see the notes after them.", "structure": {"cell": {"a": 3.61, "c": 15.251}, "sites": [["Na", "3a", 0, 0, 0], ["N", "3b", 0, 0, 0.5], ["N", "6c", 0, 0, 0.4231]], "relaxed_in": "r²SCAN", "starting_structure": "a measured one from the Crystallography Open Database"}, "values": {"conductivity_W_per_m_K": null}, "ground_state": {"method": "r²SCAN", "program": "our DFT code", "energy_above_hull_meV_per_atom": 0, "magnetic_order": "none"}, "notes_on_the_results": {"notes": ["No conductivity was calculated, since the Boltzmann equation needs every phonon to be real.", "There are imaginary modes at 1 of the 20 wavevectors that were calculated. The lowest calculated mode is 38i cm⁻¹ at q = (0, 0, 3/2). It has 64% of its kinetic energy on N and 36% on Na, and moves the atoms mostly perpendicular to c. N moves furthest. So the crystal would distort at 0 K, unless zero-point motion prevents it. Heat can make such a structure stable, which harmonic phonons can't show."]}, "run_times": {"this_property": ["Our DFT code, r²SCAN single point, 34 runs: from 4 s (4 atoms, 256 k-points) to 17 s (16 atoms, 64 k-points) on 4 vCPUs (AMD EPYC), summing to 6.6 min.", "Our DFT code, r²SCAN single point, 54 runs (32 atoms, 32 k-points): 9 to 16 s each on 16 vCPUs, summing to 11 min.", "Our DFT code, r²SCAN DFPT permittivity and Born charges with their ground state (4 atoms, 196 k-points, further k-points of its own for the field's response): 5 s on 4 vCPUs (AMD EPYC).", "phonopy, phonon spectrum and thermal properties from given force constants (4 atoms): 3 s on 4 vCPUs (AMD EPYC).", "phonopy, phonon density of states from given force constants (4 atoms): 4 s on 4 vCPUs (AMD EPYC).", "Together these used 3.3 vCPU-hours."]}}